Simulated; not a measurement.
{"fragment": "SiCl2CH2CHCH2", "formula": "SiC3H5Cl2", "face": "NiSi(111)", "about": "Part of a network of reactions for the thermal atomic layer deposition of NiSi on itself. The slab was cut from the crystal at rev-vdW-DF2's lattice (a = 5.156, b = 3.364, c = 5.600 Å), and is 8.2 Å thick, with its lowest 57% of atoms held and Ni and Si outermost. In rev-vdW-DF2 it had the lowest surface energy, by only 1 to 3%, of 39 endings of 9 low-index faces that aren't polar, each in its smallest cell, at chemical potentials midway between those of the film's equilibria with its two neighbouring solids. In rev-vdW-DF2's tests of this slab with Cl, CO and an adatom, a finer k-mesh than the energies' moved an energy of adsorption by up to 0.01 eV (0.8%), a wider cell (where the site was the same) by 0.009 eV (0.7%), and more held layers by 0.03 eV (2.3%), where the percentages are of those energies' mean size.", "method": "Plane-wave PAW DFT. rev-vdW-DF2 made the structures and vibrations, from starts that learned potentials proposed, and r²SCAN+rVV10, optB88-vdW and RPBE are single points on those structures. optB88-vdW is close kin to rev-vdW-DF2, so their agreement shows little, and RPBE has no dispersion, so it binds large fragments too weakly. A star marks what is adsorbed. Each fragment is alone in its cell on a clean face, where a film that grows is crowded and rough. Energies are electronic, with no zero-point energy unless they say so. The slab is Ni42Si48, with its lowest 51 atoms held, in a cell of 1.16 nm² by 25 Å, with a dipole correction. Its k-mesh is 2×2 shifted for structures and 3×3 shifted for energies, which are extrapolated from a Gaussian smearing of 0.2 eV. Each energy had a search for lower electronic states. rev-vdW-DF2's also tested for a magnet, and the other methods have spin only where it found one. Free molecules and solids were relaxed in rev-vdW-DF2 too, in cells and meshes of their own, and each method has one cutoff for them and the slab. Atoms count as bonded within 1.22 times the sum of their covalent radii plus 0.1 Å, and hollows of different stacking aren't told apart. Wavenumbers are with the slab held still, so by the reduced mass the stretch of a bond to one of its atoms is too low, by up to about half where that atom is much the lighter.", "search": "The learned potential PET-MAD relaxed 112 starts, which were made by docking it at random sites. It then tried 96 changes to the lowest. Another learned potential relaxed 144 more starts. DFT relaxed 5 of the proposed structures.", "known_errors": ["Against 9 binding energies of H, O and small molecules on Ru, Rh and Ir, derived from measurements, the mean absolute error was 0.33 eV (29% of the mean size) in rev-vdW-DF2, 0.49 (43%) in r²SCAN+rVV10, 0.33 (29%) in optB88-vdW and 0.29 (25%) in RPBE. In rev-vdW-DF2, all of them were too strong. RPBE's error is mostly that of NH₃ and two alkanes, which it binds too weakly or not at all. In rev-vdW-DF2, 7 differences between them of over 0.2 eV (0.61 on average) were 25% off, and 100% had the right sign. So rev-vdW-DF2 missed our pass mark (0.2 eV and 25%, with differences under 50% off and 85% right in sign). Trends between faces are barely tested. No measured case had a halogen, a precursor or a large ligand, or was on Mo or a compound.", "A random 75 early fragments were searched again, about three times as hard and from another seed. In rev-vdW-DF2 that found a state over 0.1 eV lower (3% of a mean formation energy) in 6 of them, by at most 0.8 eV. The larger ones among them had had about 50 to 65 starts on PET-MAD, where later ones have 112."], "first_starts_that_became_something_else_on_PET-MAD": {"SiClCH2CHCH2* + Cl*": 13, "CH2CHCH2* + SiCl2*": 1, "SiCH2CHCH2* + 2 Cl*": 1, "cyclo[CH(CH2)CH2SiCl]* + Cl*": 1}, "formation_energy_eV": {"reaction": "3 CH4(g) + SiH4(g) + 2 HCl(g) → SiCl2CH2CHCH2* + 6.5 H2(g)", "rev-vdW-DF2": -1.01, "r²SCAN+rVV10": -0.97, "optB88-vdW": -1.06, "RPBE": 0.9, "range": "1.96 eV, 199% of their mean size (0.09 eV without RPBE)", "signs": "differ, but only by RPBE's"}, "in_rev-vdW-DF2": {"bonded": "C to 1 Si (×2); Si to 1 Ni", "bonds_to_the_slab_Å": {"C1–Si(s)": [1.93], "C4–Si(s)": [1.98], "Si9–Ni(s)": [2.27]}, "own_bonds_Å": {"C1–C4": 1.54, "C4–C6": 1.53, "C6–Si9": 1.9, "Si9–Cl10": 2.1, "Si9–Cl11": 2.12}, "bader_charge_e": -1.16, "bader_charges_e": {"C1": -0.64, "C4": -0.54, "C6": -0.64, "Si9": 2.06, "Cl10": -0.75, "Cl11": -0.75}, "work_function_eV": {"clean": 4.92, "with_it": 4.99}, "d_band_centre_of_the_bonded_atoms_when_clean_eV": -2.02, "largest_move_of_a_slab_atom_Å": 0.3, "poses_and_their_eV_above_it_on_the_structures_mesh": [["C to 1 Si (×2); Si to 1 Ni", 0.0], ["C to 1 Si (×2); Si to 1 Ni; Cl to 1 Si", 0.04], ["C to 1 Si (×2); Si to 1 Ni", 0.05], ["C to 1 Si (×2); Si to 1 Si", 0.25], ["C to 1 Si (×2); Si to 1 Ni; Cl to 1 Si", 0.36]], "structure_Å": "C1 0.00 0.00 1.75; H2 -0.18 1.07 1.92; H3 0.62 -0.36 2.59; C4 -1.33 -0.77 1.68; H5 -1.10 -1.84 1.83; C6 -2.41 -0.35 2.68; H7 -3.15 -1.16 2.79; H8 -1.99 -0.14 3.68; Si9 -3.41 1.15 2.09; Cl10 -5.15 1.22 3.25; Cl11 -2.29 2.82 2.77; Si(s) 0.96 -0.08 0.08; Si(s) -2.12 -0.75 -0.14; Ni(s) -3.70 0.94 -0.15"}, "run_times": ["a search for a fragment's poses with the learned potential PET-MAD (101 atoms): 628 s on 16 vCPUs (AMD EPYC).", "relaxations with a learned potential, and not DFT (101 atoms): 22 s on one shared H100.", "rev-vdW-DF2 relaxation of a slab, 6 runs (90 to 101 atoms): 40 to 164 s each on 16 vCPUs (AMD EPYC).", "rev-vdW-DF2 single point on a slab, with a search for lower electronic states, 4 runs (90 to 101 atoms): 27 to 429 s each on 16 vCPUs (AMD EPYC).", "r²SCAN+rVV10 single point on a slab, with a search for lower electronic states, 2 runs (90 to 101 atoms): 126 to 205 s each on 16 vCPUs (AMD EPYC).", "optB88-vdW single point on a slab, with a search for lower electronic states, 2 runs (90 to 101 atoms): 44 to 93 s each on 16 vCPUs (AMD EPYC).", "RPBE single point on a slab, with a search for lower electronic states, 2 runs (90 to 101 atoms): 29 to 65 s each on 16 vCPUs (AMD EPYC).", "rev-vdW-DF2 force constants of an adsorbate by finite differences in the DFT code, 2 runs (101 atoms): 789 to 859 s each on 16 vCPUs (AMD EPYC)."]}